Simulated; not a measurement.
{"formula": "Cs2PbF6", "space_group": "P-3m1", "property": "Bader charges", "method": {"name": "r²SCAN, with Bader's analysis of the density", "program": "our DFT code", "known_error": "In our tests on over 100 crystals, our DFT code's and VASP's mean charges of an element differed by 0.01 e in the median, and by about 0.3 e at most, in perchlorates, where our DFT code's match a calculation with all the electrons."}, "notes": ["A Bader charge is not an oxidation state: in a salt it's usually smaller, and in an alloy it also counts how the atoms share the space.", "Our own script averages the atoms' charges, and gives any maximum of the density on a bond between two like atoms of a non-metal or metalloid to those atoms.", "The values leave out spin–orbit coupling.", "The remaining notes are on the crystal's structure and ground state.", "The gap of a halide in r²SCAN is typically 25 to 35% too narrow, by our tests."], "caution": "The crystal's structure or ground state is in some doubt; see the notes after the results.", "structure": {"cell": {"a": 6.429, "c": 5}, "sites": [["Cs", "2d", "1/3", "2/3", 0.2964], ["Pb", "1a", 0, 0, 0], ["F", "6i", 0.1569, 0.8431, 0.7743]], "relaxed_in": "r²SCAN", "starting_structure": "a calculated one, made by putting other elements into a structure from the Materials Project or the Crystallography Open Database and relaxing it with the learned potential PET-OMat"}, "values": {"mean_charges_e": {"Cs": 0.94, "Pb": 2.47, "F": -0.72}, "mean_basin_volumes_Å3": {"Cs": 33.8, "Pb": 12.9, "F": 16.4}}, "ground_state": {"method": "r²SCAN", "program": "our DFT code", "energy_above_hull_meV_per_atom": 0, "magnetic_order": "none"}, "notes_on_the_results": {"notes": ["The remaining notes are on the crystal's structure and ground state.", "Learned potentials relaxed some other structures of this formula and put them higher, and DFT didn't calculate them, so one may still be lower."]}, "run_times": {"this_property": ["Our DFT code, r²SCAN single point with Bader charges (9 atoms, 243 k-points): 4 s on 4 vCPUs (AMD EPYC)."]}}